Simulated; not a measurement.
{"formula": "Sc4Nb2N3S3", "space_group": "C2/c", "property": "plasma frequency and Fermi velocity", "method": {"name": "r²SCAN", "program": "The DFT code and BoltzTraP2 26.3.1", "known_error": "In our tests on 28 metals, its plasma frequencies missed the measured ones by 13% in the median and were mostly too high, most of all in the magnets Fe and FeSn, at 1.7 and 2.6 times the measured."}, "notes": ["BoltzTraP2 interpolated the bands from 1392 irreducible k-points. The sums over the Fermi surface are at 300 K, without spin–orbit coupling. The plasma frequency is Drude's, unscreened. All electrons are taken to have one mean free path λ, which isn't calculated. Correlations that make electrons heavier are left out."], "structure": {"cell": {"a": 9.966, "b": 5.811, "c": 12, "beta": 105.77}, "sites": [["Sc", "8f", 0.1163, 0.0866, 0.1007], ["Sc", "8f", 0.2186, 0.0817, 0.3993], ["Nb", "8f", 0.0479, 0.4235, 0.9099], ["N", "4c", 0.25, 0.25, 0], ["N", "8f", 0.0879, 0.2357, 0.5002], ["S", "4e", 0, 0.903, 0.25], ["S", "8f", 0.1604, 0.4203, 0.2513]], "relaxed_in": "r²SCAN", "starting_structure": "a calculated one from the Open Quantum Materials Database"}, "values": {"plasma_frequency_eV": 2.37, "rms_fermi_velocity_1e5_m_per_s": 3.05, "resistivity_times_mean_free_path_1e-16_ohm_m2": 28.8, "lowest_plasma_frequency_eV": 1.52, "highest_plasma_frequency_eV": 2.85, "resistivity_times_mean_free_path_along_best_axis_1e-16_ohm_m2": 20.2, "resistivity_times_mean_free_path_along_worst_axis_1e-16_ohm_m2": 60.0}, "ground_state": {"method": "r²SCAN", "program": "dft", "energy_above_hull_meV_per_atom": 121, "magnetic_order": "none"}, "notes_on_the_results": {"notes": ["The plasma frequency is 2.85 eV at 4° from a, 2.54 along b and 1.52 at 4° from the normal to the ab plane, with a root mean square of 2.37. On their own k-mesh, these sums have 0.32 states per eV and atom at the Fermi level.", "The resistivity times λ is 20.2 × 10⁻¹⁶ Ω m² at 4° from a, 26.3 along b and 60.0 at 4° from the normal to the ab plane, with a harmonic mean of 28.8."]}, "run_times": {"this_property": ["r²SCAN single point with band energies, 8 runs (24 atoms, 144 k-points): from 31 s (bands at 72 k-points) to 87 s (bands at 696 k-points) on 16 vCPUs (Intel Xeon), summing to 8.8 min.", "BoltzTraP2, band interpolation and Boltzmann transport, 4 runs (24 atoms, 9 bands): from 3 s (72 irreducible k-points) to 11 s (1,392 irreducible k-points) on 4 vCPUs (AMD EPYC), summing to 20 s.", "Together these used 2.4 vCPU-hours."]}}